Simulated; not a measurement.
{"material": "amorphous Al₅₄Zr₂₄Sc₂₂ oxynitride with 23% N", "family": "amorphous high-κ oxides", "design": {"base": "Al", "second": "Sc", "second_percent": 22, "third": "Zr", "third_percent": 24, "fourth": null, "fourth_percent": 0, "nitrogen": 23}, "nominal_atomic_percent": {"Al": 22.01, "N": 13.62, "O": 45.61, "Sc": 8.97, "Zr": 9.78}, "method": "One cell of this glass, which learned potentials quenched from the melt and DFT then relaxed. One cell's values scatter about the glass's. Springs kept the hot anions from pairing. So fast a quench leaves more disorder than a real glass has, and the composition may really crystallise or unmix. VASP then calculated the cells in r²SCAN+rVV10 at one k-point, without spin. A cell counts as relaxed if no force is over 0.15 eV/Å. A learned potential proposes how the ions follow a strain or a field, and directions in which it slides are pinned. That can leave one cell's modulus a fifth too high. The moduli are Voigt's averages, an upper bound. Neighbours are counted within 1.32 times the cation's usual distance to its three nearest anions, and their means are over the cations. The mean bond length averages each kind of bond's median. The formation energy is from the elements' crystals and molecules, whose runs had their own cutoff and k-meshes, with no correction. The electrons' responses are plain r²SCAN's. The spectrum is of independent electrons on a finer mesh, with the empty bands raised by HSE06's shift. Tauc's line is fitted where α is 30,000 to 200,000 per cm, and no gap is given where it ends well below the cells' lowest transitions. The index is at 633 nm, from ε∞ in a finite field, with that spectrum's dispersion.", "check_against_measurements": {"summary": "Against measurements on dense films and bulk glasses of oxides and oxynitrides, this method's mean error, and its root-mean-square error in a change, were: density 1% low and 5% (45 cases); Young's modulus 18% low and 21% (29 cases); index 1% high and 3% (34 cases); dielectric constant κ 3% low and 37% (76 cases); Tauc gap 13% low and 23% (31 cases, and 1 with no value). Over amorphous materials of all sorts, they were 1% high and 2% for 50 bond lengths, and 1% high and 13% for 53 coordination numbers. No formation energy or thermal conductivity was compared.", "properties": {"density": {"bar": "met", "least_change_taken_as_resolved": "12%"}, "Young's modulus": {"bar": "missed, with an error in a change of 21% (23% among films), against a bar of 11% and 64% for predicting no change", "least_change_taken_as_resolved": "26%"}, "refractive index": {"bar": "missed, with an error in a change of 4.1% among films, against a bar of 3.5% and 19% for predicting no change", "least_change_taken_as_resolved": "7%"}, "dielectric constant κ": {"bar": "missed, with an error in a change of 37% (45% among films), against a bar of 15% and 90% for predicting no change", "least_change_taken_as_resolved": "57%"}, "Tauc gap": {"bar": "missed, with an error in a change of 23%, against a bar of 9% and 39% for predicting no change", "least_change_taken_as_resolved": "26%"}, "mean bond length": {"bar": "missed, with an error in a change of 2.7% among films, against a bar of 2% and 22% for predicting no change", "least_change_taken_as_resolved": "4%"}, "mean coordination number": {"bar": "missed, with an error in a change of 13% (15% among films), against a bar of 10% and 69% for predicting no change", "least_change_taken_as_resolved": "17%"}}}, "atoms_in_the_cell": {"Al": 23, "N": 14, "O": 47, "Sc": 9, "Zr": 10}, "density_g_per_cm3": 3.832, "youngs_modulus_gpa": 119.93, "mean_coordination": 4.976, "mean_bond_length_angstrom": 1.981, "formation_energy_ev_per_atom": -2.942, "static_dielectric_constant": 16.469, "refractive_index": 2.032, "tauc_gap_ev": 3.856, "bulk_modulus_gpa": 110.97, "shear_modulus_gpa": 45.432, "electronic_dielectric_constant": 3.972, "hse06_gap_between_levels_at_gamma_ev": 4.004, "failures": [], "structure_from_the_learned_potential": {"cubic_cell_side_angstrom": 10.779, "positions_angstrom": {"Al": [[6.312, 6.733, 9.103], [4.835, 4.145, 2.301], [3.277, 2.242, 3.073], [0.835, 5.887, 6.396], [9.908, 3.675, 6.514], [5.685, 1.392, 3.279], [2.361, 0.12, 8.237], [1.029, 7.318, 9.005], [3.043, 10.163, 4.152], [0.561, 0.876, 10.341], [0.814, 0.692, 2.833], [7.624, 8.671, 7.365], [7.549, 3.07, 2.744], [9.265, 10.149, 4.747], [6.267, 9.526, 4.854], [4.082, 5.52, 7.038], [5.308, 8.11, 0.743], [0.964, 9.015, 6.186], [9.211, 6.34, 8.153], [9.046, 0.823, 1.948], [8.262, 4.521, 10.161], [8.175, 8.744, 2.413], [9.863, 0.401, 7.612]], "N": [[10.711, 0.936, 1.19], [6.4, 2.956, 4.165], [10.415, 5.104, 7.566], [10.522, 8.837, 4.898], [3.468, 4.149, 9.258], [0.621, 3.644, 5.316], [4.671, 2.269, 1.797], [4.628, 1.488, 9.74], [2.637, 1.817, 7.482], [6.087, 9.26, 6.674], [1.593, 2.505, 2.56], [3.7, 7.595, 1.408], [1.33, 5.759, 10.022], [7.899, 8.959, 4.231]], "O": [[4.539, 6.49, 5.574], [8.217, 3.539, 6.186], [2.345, 5.241, 7.033], [4.663, 9.037, 4.2], [0.061, 6.184, 4.814], [2.568, 9.028, 5.474], [3.699, 9.853, 7.875], [7.722, 5.659, 8.846], [7.191, 1.316, 2.068], [0.763, 7.925, 1.117], [1.317, 2.539, 10.236], [7.059, 8.36, 9.061], [7.221, 3.177, 9.929], [2.196, 6.528, 3.618], [6.528, 0.427, 4.502], [0.998, 7.556, 7.224], [8.438, 5.829, 0.598], [9.391, 7.408, 2.581], [4.763, 6.715, 8.187], [9.847, 0.404, 3.481], [3.576, 4.641, 1.119], [0.82, 10.507, 7.213], [10.029, 7.405, 9.401], [3.562, 3.868, 3.78], [5.355, 5.67, 3.11], [5.623, 6.529, 10.682], [4.03, 0.863, 3.884], [8.612, 9.936, 1.239], [0.325, 4.995, 2.061], [7.121, 0.264, 9.931], [10.006, 4.18, 10.292], [8.901, 0.598, 6.02], [5.952, 1.388, 7.363], [8.448, 7.207, 6.773], [9.953, 0.461, 9.386], [10.452, 2.161, 7.374], [6.685, 8.024, 1.833], [8.936, 9.669, 7.858], [4.873, 9.486, 10.537], [6.629, 4.085, 1.638], [1.977, 9.834, 2.659], [7.741, 5.709, 4.088], [5.158, 4.152, 6.723], [1.592, 0.565, 4.539], [9.17, 2.79, 2.301], [2.52, 7.947, 9.651], [1.912, 10.642, 9.921]], "Sc": [[4.04, 7.157, 3.43], [2.494, 9.029, 0.575], [6.049, 4.874, 4.962], [3.287, 2.794, 0.156], [0.046, 3.069, 1.202], [8.631, 9.759, 9.934], [7.185, 6.036, 2.12], [0.807, 7.962, 3.174], [4.268, 8.357, 6.536]], "Zr": [[1.511, 4.505, 3.658], [1.253, 1.836, 6.026], [3.444, 6.074, 10.441], [10.461, 6.247, 0.633], [4.397, 2.687, 8.037], [6.26, 1.854, 0.162], [1.232, 4.136, 8.874], [5.468, 10.389, 8.82], [7.191, 1.853, 5.891], [9.058, 7.14, 4.756]]}}, "structure_relaxed_by_dft": {"cubic_cell_side_angstrom": 10.773, "positions_angstrom": {"Al": [[6.319, 6.74, 9.115], [4.803, 4.126, 2.298], [3.253, 2.232, 3.088], [0.841, 5.848, 6.376], [9.907, 3.673, 6.519], [5.671, 1.389, 3.28], [2.365, 0.115, 8.227], [1.032, 7.302, 8.996], [3.039, 10.157, 4.156], [0.566, 0.879, 10.339], [0.798, 0.695, 2.852], [7.633, 8.665, 7.357], [7.53, 3.071, 2.729], [9.263, 10.145, 4.744], [6.267, 9.524, 4.853], [4.092, 5.517, 7.049], [5.307, 8.119, 0.745], [0.96, 8.992, 6.182], [9.209, 6.346, 8.143], [9.04, 0.828, 1.943], [8.261, 4.509, 10.139], [8.174, 8.74, 2.415], [9.868, 0.402, 7.606]], "N": [[10.72, 0.929, 1.198], [6.387, 2.958, 4.152], [10.407, 5.102, 7.569], [10.516, 8.827, 4.879], [3.484, 4.154, 9.25], [0.677, 3.683, 5.375], [4.634, 2.248, 1.804], [4.625, 1.494, 9.744], [2.662, 1.808, 7.47], [6.086, 9.253, 6.676], [1.552, 2.509, 2.621], [3.697, 7.593, 1.402], [1.334, 5.747, 10.029], [7.902, 8.945, 4.238]], "O": [[4.538, 6.486, 5.579], [8.224, 3.537, 6.161], [2.355, 5.27, 7.068], [4.663, 9.043, 4.197], [0.065, 6.166, 4.798], [2.568, 9.008, 5.469], [3.708, 9.85, 7.875], [7.722, 5.667, 8.846], [7.173, 1.3, 2.07], [0.759, 7.929, 1.11], [1.321, 2.543, 10.24], [7.064, 8.369, 9.057], [7.214, 3.175, 9.891], [2.198, 6.529, 3.589], [6.528, 0.429, 4.501], [0.979, 7.536, 7.218], [8.426, 5.791, 0.609], [9.398, 7.41, 2.567], [4.776, 6.708, 8.202], [9.826, 0.426, 3.488], [3.557, 4.631, 1.115], [0.826, 10.495, 7.205], [10.026, 7.385, 9.409], [3.565, 3.862, 3.778], [5.327, 5.655, 3.096], [5.652, 6.528, 10.703], [4.022, 0.867, 3.908], [8.621, 9.933, 1.241], [0.323, 4.989, 2.047], [7.122, 0.279, 9.94], [10.001, 4.175, 10.275], [8.905, 0.6, 6.02], [5.963, 1.369, 7.365], [8.452, 7.202, 6.759], [9.95, 0.481, 9.38], [10.456, 2.163, 7.371], [6.672, 8.033, 1.849], [8.937, 9.668, 7.857], [4.877, 9.482, 10.527], [6.585, 4.057, 1.616], [1.978, 9.826, 2.659], [7.711, 5.717, 4.051], [5.17, 4.156, 6.718], [1.581, 0.547, 4.548], [9.139, 2.779, 2.251], [2.521, 7.935, 9.639], [1.917, 10.648, 9.912]], "Sc": [[4.036, 7.162, 3.427], [2.484, 9.028, 0.567], [6.03, 4.874, 4.944], [3.284, 2.793, 0.139], [0.04, 3.074, 1.199], [8.635, 9.771, 9.932], [7.127, 6.032, 2.08], [0.802, 7.969, 3.168], [4.259, 8.355, 6.539]], "Zr": [[1.508, 4.51, 3.654], [1.267, 1.837, 6.029], [3.443, 6.073, 10.43], [10.44, 6.255, 0.633], [4.417, 2.685, 8.034], [6.262, 1.867, 0.169], [1.229, 4.141, 8.858], [5.483, 10.38, 8.804], [7.191, 1.851, 5.882], [9.053, 7.12, 4.737]]}}, "run_times": ["melt and quench on the learned potential PET-MAD-S 1.6 (with VASP's single points, to correct its pressure), 6 runs (98 to 103 atoms): 2,835 to 4,000 s each on 4 vCPUs (Intel Xeon).", "r²SCAN+rVV10 relaxation in VASP, 6 runs (98 to 103 atoms): 400 to 2,243 s each on 16 vCPUs (AMD EPYC, Intel Xeon).", "r²SCAN response to a field in VASP, 4 runs (103 atoms): 1,353 to 2,244 s each on 16 vCPUs (AMD EPYC).", "r²SCAN+rVV10 force constants in VASP, 4 runs (103 atoms): 620 to 934 s each on 16 vCPUs (AMD EPYC, Intel Xeon).", "r²SCAN+rVV10 elastic constants in VASP, 6 runs (98 to 103 atoms): 667 to 1,349 s each on 16 vCPUs (AMD EPYC, Intel Xeon).", "HSE06 levels in VASP, 4 runs (103 atoms): 118 to 332 s each on 16 vCPUs (AMD EPYC, Intel Xeon).", "r²SCAN optical spectrum in VASP, 4 runs (103 atoms): 766 to 1,036 s each on 16 vCPUs (AMD EPYC)."]}